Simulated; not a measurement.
{"formula": "C5H2F4N2", "space_group": "P2_1/c", "property": "electric field gradients and quadrupole couplings", "method": {"name": "r²SCAN+rVV10", "program": "dft", "known_error": "In our tests on 74 crystals, 83 quadrupole couplings of various elements lay typically 10% from the measured ones, and within 25% four times in five, though small ones can be far off."}, "notes": ["The gradients are for atoms at rest. Vzz is the tensor's principal value of largest size. A coupling is the size of eQVzz/h, for the isotope's tabulated quadrupole moment Q (Stone, IAEA, INDC(NDS)-0833, 2021). A site's number counts its element's sites in the structure's order.", "Our tests had no ²H, and no ¹⁴N in a molecule. Where water or a CH₃, NH₃ or NH₄ group turns, a measured coupling is an average, and can be far smaller.", "The remaining notes are on the crystal's structure and ground state.", "In a crystal of molecules, the gap in r²SCAN+rVV10 was typically 35 to 45% narrower than by G₀W₀ in our tests."], "caution": "Some of these results are doubtful; see the notes after them.", "values": {"sites": {"C1": {"Vzz_1e21_V_per_m2": 4.65, "asymmetry": 0.07}, "C2": {"Vzz_1e21_V_per_m2": 3.29, "asymmetry": 0.6}, "C3": {"Vzz_1e21_V_per_m2": 2.2, "asymmetry": 0.85}, "C4": {"Vzz_1e21_V_per_m2": 3.22, "asymmetry": 0.66}, "C5": {"Vzz_1e21_V_per_m2": 4.97, "asymmetry": 0.02}, "H1": {"Vzz_1e21_V_per_m2": 3.19, "asymmetry": 0.21, "isotope": "2H", "quadrupole_coupling_size_MHz": 0.22, "highest_NQR_line_MHz": 0.177}, "H2": {"Vzz_1e21_V_per_m2": 3.76, "asymmetry": 0.17, "isotope": "2H", "quadrupole_coupling_size_MHz": 0.26, "highest_NQR_line_MHz": 0.206}, "N1": {"Vzz_1e21_V_per_m2": -6.02, "asymmetry": 0.68, "Vzz_axis": "at 58° to its shortest bond (to C)", "isotope": "14N", "quadrupole_coupling_size_MHz": 2.98, "highest_NQR_line_MHz": 2.73}, "N2": {"Vzz_1e21_V_per_m2": -8.32, "asymmetry": 0.35, "Vzz_axis": "at 90° to the line to its nearest atom, an H", "isotope": "14N", "quadrupole_coupling_size_MHz": 4.11, "highest_NQR_line_MHz": 3.45}, "F1": {"Vzz_1e21_V_per_m2": 28.6, "asymmetry": 0.09}, "F2": {"Vzz_1e21_V_per_m2": 27.5, "asymmetry": 0.15}, "F3": {"Vzz_1e21_V_per_m2": 27.5, "asymmetry": 0.19}, "F4": {"Vzz_1e21_V_per_m2": 28.4, "asymmetry": 0.08}}}, "structure": {"cell": {"a": 5.94, "b": 13.038, "c": 7.101, "beta": 97.33}, "sites": [["C", "4e", 0.0379, 0.0886, 0.2068], ["C", "4e", 0.0804, 0.1912, 0.1873], ["C", "4e", 0.158, 0.5568, 0.2173], ["C", "4e", 0.2354, 0.7372, 0.1914], ["C", "4e", 0.2945, 0.637, 0.165], ["H", "4e", 0.1026, 0.0991, 0.7268], ["H", "4e", 0.3561, 0.0617, 0.6499], ["N", "4e", 0.0516, 0.7345, 0.7637], ["N", "4e", 0.2078, 0.042, 0.6942], ["F", "4e", 0.1801, 0.0167, 0.1559], ["F", "4e", 0.2656, 0.2205, 0.113], ["F", "4e", 0.3669, 0.6881, 0.6382], ["F", "4e", 0.4805, 0.6136, 0.0833]], "relaxed_in": "r²SCAN+rVV10", "starting_structure": "a measured one from the Crystallography Open Database"}, "ground_state": {"method": "r²SCAN+rVV10", "program": "dft", "energy_above_hull_meV_per_atom": 248, "magnetic_order": "none"}, "notes_on_the_results": {"notes": ["By Löwdin's projections, N1's p orbital along the axis of Vzz holds 1.54 electrons, and the two across it 1.22 each on average; N2's p orbital along the axis of Vzz holds 1.69 electrons, and the two across it 1.28 each on average. These counts move charge from anions to cations, so they compare only between sites with like neighbours, and to about 0.03 electron. In our tests such counts followed large changes of a gradient, but not always those of about 10%.", "Where the asymmetry is near 1, Vzz's sign and axis say little.", "The remaining notes are on the crystal's structure and ground state.", "Its volume ends 10% smaller than in the measured structure from which it began. The calculation leaves out thermal and zero-point expansion."]}, "run_times": {"this_property": ["r²SCAN+rVV10 single point with electric field gradients (52 atoms, 80 k-points): 26 s on 16 vCPUs (Intel Xeon).", "r²SCAN+rVV10 single point (52 atoms, 80 k-points): 41 s on 16 vCPUs (Intel Xeon).", "Together these used 18 vCPU-minutes."]}}